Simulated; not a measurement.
{"formula": "Sr3Y4S8", "space_group": "C2/m", "property": "orbital make-up of the electronic states", "method": {"name": "r²SCAN+rVV10, with Löwdin's projections of the states", "program": "our DFT code", "known_error": "In our tests on 61 crystals, our DFT code and VASP agreed within 0.05 eV on a centre and 1 point on a share nine times in ten, but another choice of orbitals often changes a share by 10 to 60% of itself, and typically moves a centre by 0.1 eV, or by 0.3 for an early metal's d and 0.7 for a metal's p."}, "notes": ["Our DFT code projects the states on free atoms' orbitals, made orthogonal by Löwdin's method, and our own script averages over energy, so counts and shares are approximate.", "A shell's centre is the mean energy of the middle 80% of its filled states, over all its element's atoms, and its marks are the means around their 10% and 90% points. Its count includes its share of the bonds, so a formally empty shell has one too.", "Energies are from the Fermi level, and states are counted down to −17 eV. A shell may have gaps between its marks, so its centre is a mean and needn't be a level. Weight in a distant band can pull a mark far out, and the centre too.", "Densities of states are of both spins, and are converged to about 5%, except beside narrow peaks and in dips. Those at the Fermi level are averaged over about 0.1 eV, so beside a steep edge they take in its tail.", "The rest of the states lies in shells that aren't named, such as most elements' outer s, or in no orbital, as between the atoms. Most metals' empty p shells aren't projected on, so their neighbours' counts and shares take in part of that weight.", "The empty d shell of Sr is projected on for the shares, and not for the counts.", "The d shells of Sr and Y are wide enough to take in part of the neighbours' states, so their weight in the filled states and at the Fermi level can be too high."], "structure": {"cell": {"a": 11.39, "b": 11.424, "c": 7.996, "beta": 134.26}, "sites": [["Sr", "2a", 0, 0, 0], ["Sr", "4e", 0.25, 0.25, 0], ["Y", "2b", 0, 0.5, 0], ["Y", "2d", 0, 0.5, 0.5], ["Y", "4f", 0.25, 0.25, 0.5], ["S", "4g", 0, 0.2569, 0], ["S", "4h", 0, 0.2582, 0.5], ["S", "4i", 0.2625, 0, 0.5143], ["S", "4i", 0.2716, 0, 0.0242]], "relaxed_in": "r²SCAN+rVV10", "starting_structure": "a calculated one from the Alexandria database"}, "values": {"filled_shells": {"Y 4d": {"electrons_per_atom": 1.9, "centre_eV": null, "lower_mark_eV": null, "upper_mark_eV": -0.3}, "S 3p": {"electrons_per_atom": 5.0, "centre_eV": -4.4, "lower_mark_eV": -5.5, "upper_mark_eV": -3.4}}, "states_at_the_fermi_level_per_eV_per_atom": 0.24, "mean_states_per_eV_per_atom_in_ranges_from_the_fermi_level": {"−1.5 to 0 eV": 0.089, "−0.3 to 0 eV": 0.22, "0 to 0.3 eV": 0.27, "0 to 1.5 eV": 0.42}, "shares_at_the_fermi_level_percent": {"Y 4d": 68, "Sr 4d": 18, "S 3p": 8, "the rest": 6}, "states_at_the_fermi_level_per_eV_per_atom_of_its_element": {"Sr 4d": 0.22, "Y 4d": 0.61, "S 3p": 0.038}}, "ground_state": {"method": "r²SCAN+rVV10", "program": "our DFT code", "energy_above_hull_meV_per_atom": 72, "magnetic_order": "none"}, "notes_on_the_results": {"notes": ["Part of Y 4d lies far down, among the s bands, which pull its lower mark down to −11.9 eV, and can pull its centre too, which comes out at −4.55 eV, so neither is given as a value.", "Within 1.5 eV of the Fermi level the density of states, per eV and atom and averaged over about 0.1 eV, is highest (0.67) at the upper end of that range. Unaveraged, it is under 0.002, as in a gap or a very light band, from about −2.79 to −0.99 eV."]}, "run_times": {"this_property": ["Our DFT code, r²SCAN+rVV10 single point with density of states, 2 runs (15 atoms, 6×6×6 k-mesh, 1,200-point k-mesh for the density of states): 72 to 83 s each on 16 vCPUs (AMD EPYC).", "Of these, the runs added for the analysis of the shells (methods run: r²SCAN+rVV10) used 19 vCPU-minutes.", "Of these, the runs added for the analysis of the Fermi level (methods run: r²SCAN+rVV10) used 22 vCPU-minutes.", "A calculation may also rest on runs that weren't added for it."]}}